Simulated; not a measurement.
{"subject": "Diffusion of one Cu adatom on Co(0001) with Mn in a quarter of its top layer", "series": ["Adatoms on Co(0001) with Mn in a quarter of its top layer, in which the adatom changes", "Cu adatoms on Co(0001), with a solute in a quarter of its top layer, in which the solute changes"], "substrate": "The cell has Co₆₀Mn₄ and one adatom, in 10.06 × 10.06 Å at 60°, and is 22.0 Å high. It was cut from the hcp crystal (a = 2.516 Å in RPBE, and r²SCAN+rVV10's c/a of 1.626), with close-packed rows along x, and its lowest 32 atoms are held. The added element's arrangement is a chosen model, p(2×2), and wasn't compared with others, such as mixed, clustered or misfitted ones. In RPBE the slab's moments of over 0.3 μB are all parallel. The clean slab was relaxed in each semilocal method, also from one random shake, which found nothing lower by over 0.02 eV. No other reconstruction was tried, whatever the real face does.", "method": {"RPBE": "Plane-wave PAW in the DFT code, with a cutoff of 420 eV (the middle of a smooth one), 3 × 3 k-points centred on Γ, Gaussian smearing of 0.15 eV extrapolated to zero, and a dipole correction. Spin is collinear, with a free moment. Each site and saddle is converged to 0.03 eV/Å on DFT's own forces, and each saddle's DFT curvature along its path is negative or nearly zero, unless a doubt says otherwise. Forces had an SCF tolerance of 1e-6 eV an atom, which is looser than the default. Each energy had the default, and the program's search for lower electronic states. In a magnetic slab that search keeps the order of the slab's moments.", "r²SCAN+rVV10": "Converged in the same way at its own lattice constant (-2.1%), with a cutoff of 510 eV. RPBE's points didn't give its barriers, so it had a search of its own, from those paths.", "search": "The learned potential PET-OMat-S v1.0.0, corrected to this case's 14 RPBE points, proposed the structures. From 10 unlike places it found 2 sites and traced 1 path between sites, and 5 exchanges with one surface atom, of which DFT followed the lowest if it came within about 0.6 eV of the hops. Every energy here is DFT's, but which sites a saddle joins, and the stability of each point in other directions, rest on that corrected potential. An exchange that DFT didn't follow can still end far below the adatom's lowest site.", "left_out": "The energies have no zero-point or thermal part, and no spin–orbit coupling. The cell is neutral, and the surface has no defects but those named."}, "known_errors": ["No measurement on a strained, capped, alloyed or partly covered metal was compared. Against 87 measured barriers on flat faces, mostly of metals, r²SCAN+rVV10's median error is 26% (0.08 eV), more often too high than too low, which misses our mark of 20%. Between cases that share an adatom or a substrate and differ by over 0.1 eV, it has the right order in 169 of 186 pairs, with a mean error of 47% of the mean difference. The measurements have errors too, and those of different laboratories sometimes differ severalfold. On the 67 that all three have, the median errors are 25% in r²SCAN+rVV10, 26% in PBEsol and 19% in RPBE.", "Against 26 measured adsorption energies of metal atoms, nearly all on metals, r²SCAN+rVV10's median error is 26% (0.53 eV; always guessing the measured median gives 15%), and it binds too strongly in 21. That misses our mark of 10%.", "A harder search from other starts, begun on another potential, was made for 24 random cases of this sort. It changed none of 31 barriers by over 0.03 eV, and 2 more had a value in only one of the searches. Rearranged structures are only met by chance, and it met one over 0.1 eV below the usual search's lowest in 1 of those cases. In one its lowest site was 1.6 eV (20%) higher.", "In 15 random cases on flat metals, two more layers with a finer k-mesh and more vacuum changed barriers by a mean of 0.01 eV (2% of their mean size) and at most 0.03 eV, and adsorption energies by a mean of 0.04 eV (1% or less of their mean size) and at most 0.14 eV. In 1 case the larger cell gave no barrier. In one more the two cells' lowest sites were unlike structures, 2.8 eV apart.", "In 11 random cases on flat metals, a wider cell changed barriers by a mean of 0.01 eV (3% of their mean size) and at most 0.07 eV, and adsorption energies by a mean of 0.04 eV (1% of their mean size) and at most 0.11 eV. In one more the two cells' lowest sites were unlike structures, 1.1 eV apart."], "meanings": "An adsorption energy is from the clean slab and the free atom, and is negative where the atom binds. A barrier for hopping is the highest saddle on the lowest route that was found from the adatom's lowest site to a copy of it, less that site's energy. A structure counts as rearranged, and not as a site, if an atom of the slab has left its place, or if the adatom lies over 2 Å below where it would touch the slab from above (by covalent radii).", "energies_eV": {"barrier for hopping, in the easiest direction": {"RPBE": 0.336, "r²SCAN+rVV10": 0.516}, "adsorption energy": {"RPBE": -2.767, "r²SCAN+rVV10": -3.74}}, "rates_per_second": {"about": "At 25, 100, 250 and 400 °C, for crossing one copy of that saddle from the site that its barrier counts from, by transition-state theory with no tunnelling or recrossing. Every method takes RPBE's prefactors, which treat the adatom alone, on a held slab, as a quantum harmonic oscillator. The prefactors haven't been checked against measurements, and an error of 0.1 eV in a barrier changes a rate 49-fold at 25 °C and 5.6-fold at 400 °C.", "hopping, in the easiest direction": {"prefactor": "1.8e12, 1.8e12, 1.8e12, 1.8e12 (from vibrations of 2.2, 2.2 and 5.2 THz at the site, and 2.6 and 5.3 THz across the saddle)", "RPBE": "3.8e6, 5.3e7, 1.1e9, 5.6e9", "r²SCAN+rVV10": "3.5e3, 2.0e5, 2.0e7, 2.5e8"}}, "routes_in_RPBE": {"barrier for hopping, in the easiest direction": "Routes of this height span the whole plane. On the corrected potential one of them has 2 moves, of 2.9 and 2.9 Å, and advances by (-2.5, 4.3) Å."}, "sites_and_saddles_in_RPBE": {"lowest site": {"place": "an hcp hollow (above an atom of the second layer)", "nearest_neighbours_A": "3 Co at 2.44", "height_over_the_clean_slab's_outermost_atom_A": 1.55, "most_displaced_atom_of_the_slab": "Mn, by 0.06 Å", "adatom's_Bader_charge_e": -0.06, "adatom's_Hirshfeld_moment_muB_along_the_top_layer's": 0.12, "change_in_the_work_function_eV": -0.3, "atoms_around_the_adatom_A": "Cu 0.00 0.00 0.00; Co -1.29 -0.75 -1.93; Co 0.00 1.49 -1.93; Co 1.30 -0.75 -1.93; Mn -2.49 1.44 -1.50; Mn 0.00 -2.88 -1.50; Mn 2.50 1.44 -1.50; Co 0.00 0.00 -3.91"}, "saddle of the hop": {"energy_over_the_lowest_site_eV": 0.336, "place": "0.4 Å from a bridge", "nearest_neighbours_A": "1 Co at 2.32, 1 Mn at 2.49", "height_over_the_clean_slab's_outermost_atom_A": 1.69, "most_displaced_atom_of_the_slab": "Mn, by 0.13 Å", "adatom's_Bader_charge_e": -0.05, "adatom's_Hirshfeld_moment_muB_along_the_top_layer's": 0.09, "change_in_the_work_function_eV": -0.3, "adatom's_rough_share_of_the_motion_along_the_path": 0.97, "atoms_around_the_adatom_A": "Cu 0.00 0.00 0.00; Co -0.45 0.74 -2.15; Mn 0.85 -1.49 -1.81; Co 2.06 0.70 -2.01; Co -1.65 -1.43 -2.00; Co -2.94 0.73 -2.07; Co 0.83 2.92 -2.07; Mn -1.68 2.89 -1.68; Co -0.43 -0.74 -4.06; Co 3.35 -1.45 -2.07"}, "other site 1": {"energy_over_the_lowest_site_eV": 0.02, "place": "an fcc hollow (above no atom of the second layer)", "nearest_neighbours_A": "2 Co at 2.44, 1 Co at 2.45", "height_over_the_clean_slab's_outermost_atom_A": 1.57, "most_displaced_atom_of_the_slab": "Mn, by 0.05 Å", "adatom's_Bader_charge_e": -0.05, "adatom's_Hirshfeld_moment_muB_along_the_top_layer's": 0.06, "change_in_the_work_function_eV": -0.28, "atoms_around_the_adatom_A": "Cu 0.00 0.00 0.00; Co 0.00 -1.46 -1.96; Co 1.27 0.74 -1.95; Co -1.27 0.74 -1.95; Mn 2.49 -1.43 -1.53; Mn -2.49 -1.43 -1.53; Mn 0.00 2.88 -1.53; Co 1.27 -0.73 -3.92; Co -1.27 -0.73 -3.92; Co 0.00 1.47 -3.92"}}, "in_the_other_searches": {"r²SCAN+rVV10": {"lowest site": {"place": "an hcp hollow (above an atom of the second layer)", "nearest_neighbours_A": "3 Co at 2.39, 3 Mn at 3.01", "size_of_the_adatom's_moment_muB": 0.18}, "saddle of the easiest hop": {"place": "the site atop an atom", "nearest_neighbours_A": "1 Co at 2.20, 1 Mn at 2.74, 1 Mn at 2.75", "size_of_the_adatom's_moment_muB": 0.13}}}, "clean_surface": {"work_function_eV": {"RPBE": 4.51, "r²SCAN+rVV10": 4.47}, "top_layer's_d_band_centre_from_the_Fermi_level_eV": {"RPBE": {"Co": -1.25, "Mn": -0.21}}, "largest_Hirshfeld_moment_of_an_atom_muB": {"RPBE": 3.58, "r²SCAN+rVV10": 4.08}}, "free_atom": {"moment_muB": {"RPBE": 1.0, "r²SCAN+rVV10": 1.0}}, "run_times": ["r²SCAN+rVV10 relaxation of a bulk metal in the DFT code (2 atoms): 14 s on 8 vCPUs (AMD EPYC).", "r²SCAN+rVV10 relaxation of a clean slab (64 atoms): 378 s on 16 vCPUs (AMD EPYC).", "RPBE relaxation of a bulk metal in the DFT code (2 atoms): 13 s on 8 vCPUs (AMD EPYC).", "RPBE relaxation of a clean slab, 2 runs (64 atoms): 89 to 231 s each on 16 vCPUs (Intel Xeon).", "search for sites and paths on the learned potential PET-OMat-S v1.0.0 (65 atoms): 221 s on 8 vCPUs (AMD EPYC).", "RPBE single points that steer the search in the DFT code, 4 runs (65 atoms): 103 to 195 s each on 16 vCPUs (AMD EPYC, Intel Xeon).", "search for sites and paths on the learned potential PET-OMat-S v1.0.0, corrected to the DFT points so far, 4 runs (65 atoms): 101 to 187 s each on 8 vCPUs (AMD EPYC, Intel Xeon).", "RPBE points that settle a minimum, and its search for lower states, in the DFT code, 2 runs (65 atoms): 224 to 416 s each on 16 vCPUs (AMD EPYC, Intel Xeon).", "RPBE points that settle a saddle, and its search for lower states, in the DFT code (65 atoms): 515 s on 16 vCPUs (Intel Xeon).", "RPBE single point of a clean slab, with the search for lower states, in the DFT code (64 atoms): 142 s on 16 vCPUs (AMD EPYC).", "RPBE states of a free atom in the DFT code (1 atoms): 11 s on 8 vCPUs (AMD EPYC).", "RPBE single points for the adatom's vibrations in the DFT code, 2 runs (65 atoms): 224 to 486 s each on 16 vCPUs (AMD EPYC, Intel Xeon).", "r²SCAN+rVV10 single point of a clean slab, with the search for lower states, in the DFT code (64 atoms): 355 s on 16 vCPUs (AMD EPYC).", "r²SCAN+rVV10 states of a free atom in the DFT code (1 atoms): 30 s on 8 vCPUs (AMD EPYC).", "r²SCAN+rVV10 points that settle a minimum, and its search for lower states, in the DFT code, 2 runs (65 atoms): 325 to 570 s each on 16 vCPUs (AMD EPYC, Intel Xeon).", "r²SCAN+rVV10 points that settle a saddle, and its search for lower states, in the DFT code (65 atoms): 900 s on 16 vCPUs (Intel Xeon).", "r²SCAN+rVV10 single points that steer the search in the DFT code, 3 runs (65 atoms): 104 to 168 s each on 16 vCPUs (AMD EPYC)."]}